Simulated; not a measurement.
{"formula": "CoRhIrPt", "space_group": "P4mm", "property": "Bader charges", "method": {"name": "r²SCAN, with Bader's analysis of the density", "program": "our DFT code", "known_error": "In our tests on over 100 crystals, our DFT code's and VASP's mean charges of an element differed by 0.01 e in the median, and by about 0.3 e at most, in perchlorates, where our DFT code's match a calculation with all the electrons."}, "notes": ["A Bader charge is not an oxidation state: in a salt it's usually smaller, and in an alloy it also counts how the atoms share the space.", "Our own script averages the atoms' charges, and gives any maximum of the density on a bond between two like atoms of a non-metal or metalloid to those atoms.", "Electrons between the atoms, as in an electride, count as an atom's unless the density has a maximum there.", "The values leave out spin–orbit coupling.", "The remaining notes are on the crystal's structure and ground state.", "r²SCAN puts the magnetic metals Cr, Fe and Co too low in energy beside many of their compounds, so one that has been made can seem unstable, most of all where that element is among its competing phases.", "r²SCAN can give a metal moments that are too large, or that the real one lacks, and can choose the wrong order."], "values": {"mean_charges_e": {"Co": 0.53, "Rh": 0.14, "Ir": -0.27, "Pt": -0.39}, "mean_basin_volumes_Å3": {"Co": 9.7, "Rh": 13.2, "Ir": 15.3, "Pt": 16.2}}, "structure": {"cell": {"a": 2.693, "c": 7.506}, "sites": [["Co", "1a", 0, 0, 0], ["Rh", "1a", 0, 0, 0.4849], ["Ir", "1b", 0.5, 0.5, 0.235], ["Pt", "1b", 0.5, 0.5, 0.756]], "relaxed_in": "r²SCAN", "starting_structure": "a calculated one from the Alexandria database"}, "ground_state": {"method": "r²SCAN", "program": "our DFT code", "energy_above_hull_meV_per_atom": 51, "magnetic_order": "antiferromagnetic"}, "run_times": {"this_property": ["Our DFT code, r²SCAN single point with Bader charges (8 atoms, 1,944 k-points, spin-polarised): 74 s on 16 vCPUs (AMD EPYC)."]}}